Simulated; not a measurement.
{"material": "amorphous La₀.₈Ti₀.₂O₁.₃₇N₀.₁₅ on 4H-SiC", "family": "amorphous insulators on GaN and silicon carbide", "design": {"channel": "4H-SiC", "host": "La", "guest": "Ti", "share": 0.2, "nitrogen": 0.1}, "what": "one cell of amorphous La₀.₈Ti₀.₂O₁.₃₇N₀.₁₅", "formula": "La32Ti8N6O55", "method": "Quenched from the melt with the learned potential PET-MAD, which also gave the vibrations, and relaxed with its cell in r²SCAN (our DFT code). The gap with vibrations is from one snapshot, so its difference from the gap at rest is noisy. A gap is at Γ. It passes over one filled level for every 20 anions, and up to as many empty ones that are spread over fewer than ten atoms. The optical permittivity is from r²SCAN in VASP.", "check_against_measurements": {"summary": "Barriers for holes were compared with 18 photoemission values from three groups, mostly of simple oxides on GaN. A change of insulator within one group's values was 0.63 eV off, against 1.03 eV for predicting no change, but among the metal oxides alone it was hardly better than predicting no change. Barriers for electrons failed the same check (1.6 eV off, no better than no change), and oxynitrides, the interface's own dipole and the other properties are unchecked.", "properties": {"barrier for holes": {"bar": "missed, with an error in a change of 0.63 eV, where 0.5 was allowed and predicting no change gives 1.03", "least_change_taken_as_resolved": "0.65 eV"}}, "failed": {"barrier for electrons": "an error in a change of 1.63 eV, against a bar of 0.50 and 1.60 for predicting no change"}}, "known_limit": "Against 12 measured cases on GaN and SiC, ten of this method's conduction edges were within about 0.8 eV, as often high as low. MgO's was about 3 eV too low, and that of an oxide of Al and Ti 1.5 eV too high. So a change in the barrier for electrons between insulators was no better than predicting none.", "caveats": ["By our own rule, a cell is partly crystallised if its cations' strongest Bragg peak is over half a perfect crystal's. Glassy ones have 0.15 to 0.4 of it, and some lie between.", "The hybrid's gaps of these glasses can miss those of real films by about 2 eV either way. Silica's is 9.9 eV against a measured 8.9 (Afanas'ev and Stesmans, 2000), and MgO's barriers on GaN are 2.3 eV for holes and 0.1 for electrons, against a measured 1.2 and 2.8 (Supardan and colleagues, 2019)."], "quench_ps": 13.8, "partly_crystallised": false, "density_g_cm3": 5.719, "optical_permittivity_zz": 4.624, "gap_ev": {"r2scan": 2.861, "hse06": 3.707, "dielectric_dependent_pbe0": 4.19, "dielectric_dependent_pbe0_with_vibrations": 4.064}, "cations": {"La": {"anions_around": 6.5, "median_bond_angstrom": 2.481}, "Ti": {"anions_around": 4.75, "median_bond_angstrom": 1.883}}, "largest_force_left_ev_angstrom": 0.285, "structure_from_learned_potential": {"lattice_angstrom": [[11.973, 0.0, 0.0], [0.0, 11.973, 0.0], [0.0, 0.0, 11.973]], "sites_fractional": [["O", 0.6921, 0.1562, 0.0565], ["La", 0.5796, 0.3948, 0.3731], ["La", 0.9657, 0.036, 0.3041], ["La", 0.2598, 0.7245, 0.0536], ["O", 0.1012, 0.9181, 0.4232], ["O", 0.4429, 0.7551, 0.5199], ["O", 0.9561, 0.5354, 0.8604], ["La", 0.6736, 0.2382, 0.8505], ["La", 0.2353, 0.797, 0.5186], ["Ti", 0.4731, 0.4362, 0.1215], ["O", 0.0463, 0.0115, 0.9408], ["O", 0.616, 0.9217, 0.0715], ["La", 0.0588, 0.4891, 0.0365], ["La", 0.99, 0.3584, 0.7653], ["O", 0.4981, 0.614, 0.6886], ["O", 0.2579, 0.7603, 0.7085], ["O", 0.5387, 0.2099, 0.3896], ["O", 0.7231, 0.2697, 0.6497], ["La", 0.0574, 0.7503, 0.2944], ["N", 0.7241, 0.0211, 0.8545], ["La", 0.9681, 0.8102, 0.9997], ["La", 0.2047, 0.9286, 0.815], ["O", 0.6279, 0.7676, 0.8409], ["O", 0.8567, 0.8037, 0.5203], ["O", 0.0722, 0.5607, 0.3662], ["Ti", 0.9494, 0.8063, 0.6391], ["O", 0.4116, 0.3663, 0.2435], ["Ti", 0.5152, 0.6159, 0.5349], ["O", 0.4118, 0.8176, 0.1236], ["La", 0.7613, 0.5476, 0.145], ["N", 0.9984, 0.4139, 0.5334], ["O", 0.0702, 0.6776, 0.1155], ["La", 0.7487, 0.8274, 0.2148], ["O", 0.2303, 0.3524, 0.3993], ["O", 0.4125, 0.2831, 0.7519], ["O", 0.805, 0.7022, 0.0284], ["O", 0.297, 0.9552, 0.6084], ["La", 0.2521, 0.2651, 0.8981], ["O", 0.5418, 0.4421, 0.5674], ["O", 0.6171, 0.4217, 0.1798], ["N", 0.1936, 0.4165, 0.7707], ["Ti", 0.7053, 0.8839, 0.781], ["La", 0.466, 0.4874, 0.8387], ["O", 0.6212, 0.6837, 0.2001], ["Ti", 0.1278, 0.0295, 0.0706], ["O", 0.4562, 0.0894, 0.2111], ["La", 0.8645, 0.2527, 0.5004], ["O", 0.3131, 0.1798, 0.5292], ["O", 0.2357, 0.5522, 0.5503], ["La", 0.4126, 0.0008, 0.0488], ["O", 0.6183, 0.5462, 0.9751], ["N", 0.8553, 0.2345, 0.8727], ["La", 0.3506, 0.1961, 0.3287], ["O", 0.4034, 0.572, 0.1394], ["O", 0.6449, 0.424, 0.7876], ["O", 0.6518, 0.6668, 0.491], ["O", 0.403, 0.9657, 0.8388], ["O", 0.0634, 0.312, 0.9541], ["O", 0.8538, 0.6767, 0.2891], ["La", 0.1488, 0.6149, 0.7654], ["O", 0.2351, 0.9141, 0.0196], ["O", 0.8426, 0.9678, 0.0863], ["O", 0.976, 0.1767, 0.6531], ["O", 0.0442, 0.9267, 0.6729], ["O", 0.5841, 0.8922, 0.3271], ["La", 0.46, 0.7473, 0.2991], ["La", 0.6436, 0.1014, 0.2687], ["La", 0.2803, 0.5171, 0.3087], ["La", 0.7711, 0.605, 0.8378], ["O", 0.6088, 0.9199, 0.6647], ["La", 0.0524, 0.3495, 0.3178], ["Ti", 0.7194, 0.0139, 0.0115], ["O", 0.4277, 0.3674, 0.9935], ["La", 0.905, 0.2332, 0.0647], ["O", 0.3908, 0.6709, 0.9041], ["La", 0.4465, 0.7949, 0.7346], ["O", 0.7816, 0.5313, 0.6577], ["O", 0.0585, 0.9115, 0.1629], ["La", 0.2957, 0.3676, 0.604], ["Ti", 0.6796, 0.4162, 0.6341], ["O", 0.9146, 0.4154, 0.1379], ["La", 0.1353, 0.0809, 0.5618], ["N", 0.0243, 0.668, 0.6004], ["O", 0.1219, 0.7516, 0.8999], ["O", 0.4595, 0.5597, 0.3983], ["O", 0.0394, 0.1741, 0.4172], ["O", 0.2542, 0.7235, 0.3133], ["O", 0.1623, 0.4266, 0.1816], ["La", 0.4101, 0.0986, 0.6782], ["O", 0.25, 0.1244, 0.0511], ["O", 0.0497, 0.1389, 0.1585], ["O", 0.7485, 0.4161, 0.4695], ["La", 0.9212, 0.0623, 0.7927], ["La", 0.8404, 0.5946, 0.4798], ["La", 0.5517, 0.7208, 0.0181], ["N", 0.8483, 0.8192, 0.7632], ["O", 0.8264, 0.1991, 0.3045], ["Ti", 0.0849, 0.5402, 0.5181], ["O", 0.2221, 0.1231, 0.759], ["O", 0.787, 0.9671, 0.3519], ["La", 0.6764, 0.8688, 0.4909]]}, "structure_after_r2scan": {"lattice_angstrom": [[11.93, 0.044, 0.091], [0.044, 11.63, 0.04], [0.091, 0.04, 12.122]], "sites_fractional": [["O", 0.6961, 0.1456, 0.0462], ["La", 0.5747, 0.4149, 0.364], ["La", 0.9624, 0.0417, 0.3079], ["La", 0.262, 0.7191, 0.0247], ["O", 0.0605, 0.9182, 0.4446], ["O", 0.4586, 0.7807, 0.5314], ["O", 0.9475, 0.5348, 0.853], ["La", 0.6446, 0.2374, 0.8626], ["La", 0.2422, 0.7997, 0.5401], ["Ti", 0.4989, 0.4123, 0.1038], ["O", 0.0342, 0.0266, 0.9553], ["O", 0.5992, 0.9215, 0.0653], ["La", 0.0743, 0.4842, 0.0145], ["La", 0.9622, 0.3539, 0.7452], ["O", 0.4693, 0.6116, 0.6882], ["O", 0.2631, 0.7724, 0.7284], ["O", 0.545, 0.2185, 0.3826], ["O", 0.6448, 0.2409, 0.6515], ["La", 0.0644, 0.7443, 0.3035], ["N", 0.7947, 0.9592, 0.8976], ["La", 0.9659, 0.8165, 0.018], ["La", 0.2002, 0.9446, 0.8125], ["O", 0.6559, 0.7492, 0.8285], ["O", 0.8602, 0.8034, 0.4379], ["O", 0.0805, 0.5469, 0.3454], ["Ti", 0.9689, 0.8376, 0.5566], ["O", 0.4193, 0.3682, 0.2307], ["Ti", 0.5099, 0.6277, 0.5413], ["O", 0.403, 0.8031, 0.1256], ["La", 0.7794, 0.5161, 0.141], ["N", 0.0197, 0.4388, 0.5602], ["O", 0.0864, 0.6741, 0.119], ["La", 0.7574, 0.7817, 0.2578], ["O", 0.2482, 0.4005, 0.4112], ["O", 0.3861, 0.2849, 0.75], ["O", 0.8063, 0.7115, 0.0718], ["O", 0.3013, 0.9765, 0.6125], ["La", 0.2418, 0.2593, 0.8907], ["O", 0.5203, 0.4421, 0.5601], ["O", 0.6338, 0.3914, 0.1803], ["N", 0.2279, 0.4856, 0.864], ["Ti", 0.7256, 0.8816, 0.7791], ["La", 0.4298, 0.5003, 0.8583], ["O", 0.6041, 0.6757, 0.2202], ["Ti", 0.1241, 0.036, 0.0768], ["O", 0.4338, 0.0578, 0.235], ["La", 0.8002, 0.2093, 0.5029], ["O", 0.3253, 0.2012, 0.5299], ["O", 0.2368, 0.5753, 0.5845], ["La", 0.4039, 0.9995, 0.0515], ["O", 0.641, 0.5263, 0.9887], ["N", 0.8296, 0.2369, 0.843], ["La", 0.3363, 0.2057, 0.3317], ["O", 0.4178, 0.5459, 0.0839], ["O", 0.6112, 0.4239, 0.783], ["O", 0.6583, 0.6594, 0.526], ["O", 0.3915, 0.0065, 0.8393], ["O", 0.0514, 0.3047, 0.9227], ["O", 0.8276, 0.5957, 0.307], ["La", 0.1244, 0.6246, 0.7567], ["O", 0.2289, 0.9145, 0.015], ["O", 0.8193, 0.9657, 0.1578], ["O", 0.9525, 0.1682, 0.614], ["O", 0.062, 0.923, 0.66], ["O", 0.6072, 0.8908, 0.3394], ["La", 0.4529, 0.7776, 0.3075], ["La", 0.6228, 0.0841, 0.2727], ["La", 0.2848, 0.5234, 0.2694], ["La", 0.7541, 0.5684, 0.8328], ["O", 0.6087, 0.952, 0.6981], ["La", 0.05, 0.3362, 0.2943], ["Ti", 0.7292, 0.9934, 0.0368], ["O", 0.4734, 0.3255, 0.984], ["La", 0.9081, 0.2183, 0.0274], ["O", 0.4209, 0.7042, 0.906], ["La", 0.4577, 0.8053, 0.746], ["O", 0.7914, 0.4682, 0.671], ["O", 0.0603, 0.9169, 0.1741], ["La", 0.3282, 0.3945, 0.5911], ["Ti", 0.6497, 0.3953, 0.6352], ["O", 0.9279, 0.3922, 0.1179], ["La", 0.1423, 0.1016, 0.5563], ["N", 0.0379, 0.6927, 0.5448], ["O", 0.0996, 0.7605, 0.8943], ["O", 0.4517, 0.5837, 0.4021], ["O", 0.1376, 0.1617, 0.3672], ["O", 0.2496, 0.7342, 0.343], ["O", 0.1755, 0.4088, 0.1623], ["La", 0.434, 0.1103, 0.6664], ["O", 0.2475, 0.1315, 0.0512], ["O", 0.0397, 0.146, 0.1548], ["O", 0.7268, 0.3982, 0.4825], ["La", 0.9351, 0.0538, 0.771], ["La", 0.8451, 0.5712, 0.4957], ["La", 0.5698, 0.714, 0.0335], ["N", 0.8344, 0.8676, 0.6678], ["O", 0.8916, 0.2261, 0.335], ["Ti", 0.1109, 0.5401, 0.4978], ["O", 0.1541, 0.1423, 0.7553], ["O", 0.7593, 0.0404, 0.4207], ["La", 0.6862, 0.8796, 0.5194]]}, "run_times": ["r²SCAN and HSE06 on the channel's crystal in our DFT code (8 atoms): 8 s on 16 vCPUs (Intel Xeon).", "melt, quench and vibrations of the glass with PET-MAD, 6 runs (101 atoms): 1,390 to 2,125 s each on 4 vCPUs (AMD EPYC).", "r²SCAN relaxation of the glass in our DFT code, 6 runs (101 atoms): 418 to 1,112 s each on 16 vCPUs (AMD EPYC, Intel Xeon).", "levels of the glass in our DFT code, once with HSE06 and twice with dielectric-dependent PBE0, 6 runs (101 atoms): 565 to 717 s each on 16 vCPUs (Intel Xeon).", "melt and quench of the insulator on the channel with PET-MAD, 10 runs (268 atoms): 666 to 2,121 s each on 16 vCPUs (AMD EPYC, Intel Xeon).", "r²SCAN relaxation of the stack in our DFT code, 10 runs (364 atoms): 307 to 1,078 s each on 16 vCPUs (Intel Xeon)."]}